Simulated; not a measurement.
{"formula": "Ti3VN4", "space_group": "Pm-3m", "property": "pair of antisites", "of": {"defect": "Ti and V on each other's sites", "charge": 0}, "method": {"name": "r²SCAN supercell, relaxed in a fixed cell", "program": "dft", "known_error": "It wasn't checked against measurement; in seven tests a larger cell changed it by up to 0.34 eV, and may change it by more where the two atoms aren't neighbours or leave their sites."}, "notes": ["Two nearby atoms of unlike elements, from among Ti and V, were exchanged in an antiferromagnetic supercell of 96 atoms that repeats every 10.3 Å, and all atoms were relaxed in the fixed cell.", "The remaining notes are on the crystal's structure and ground state.", "r²SCAN can give a metal moments that are too large, or that the real one lacks, and can choose the wrong order."], "structure": {"cell": {"a": 4.22}, "sites": [["Ti", "3c", 0, 0.5, 0.5], ["V", "1a", 0, 0, 0], ["N", "1b", 0.5, 0.5, 0.5], ["N", "3d", 0.5, 0, 0]], "relaxed_in": "r²SCAN", "starting_structure": "an ordered model of a disordered alloy, made by putting other elements into a structure from the Materials Project or the Crystallography Open Database and relaxing it with the learned potential PET-OMat"}, "values": {"energy_to_exchange_two_nearby_atoms_eV": 0.32}, "ground_state": {"method": "r²SCAN", "program": "dft", "energy_above_hull_meV_per_atom": 1, "magnetic_order": "antiferromagnetic"}, "notes_on_the_results": {"notes": ["The pair is Ti–V (2.98 Å), whose exchange takes 0.32 eV.", "The mean distance to the atoms that were nearest to each site goes from 2.11 to 2.12 Å with V on Ti's site (6 N) and from 2.11 to 2.10 Å with Ti on V's site (6 N).", "The exchanged atoms' moments: V −1.3 μB, against −1.5 on its own site. Each is counted in a sphere whose size follows the atom's shortest bond, so part of a change can come from that. It has a net moment of 0.25 μB.", "A learned potential (PET-OMat) gave DFT its first guess, and found no other low minimum by pushing the atoms around this pair, leaving aside any in which it goes back."]}, "run_times": {"this_property": ["The learned potential PET-OMat, relaxations of a supercell with an antisite pair (96 atoms, 1 defect position): 35 s on 16 vCPUs (Intel Xeon).", "r²SCAN relaxation in a fixed cell, 2 runs (96 atoms, 3×3×3 k-mesh, spin-polarised): 4.2 min (4 steps) and 5.0 min (6 steps) on 16 vCPUs (AMD EPYC).", "r²SCAN single point, 4 runs (spin-polarised): from 35 s (16 atoms, 1,152 k-points) to 3.4 min (96 atoms, 3×3×3 k-mesh) on 16 vCPUs (AMD EPYC), summing to 10 min.", "r²SCAN single point (16 atoms, 162 k-points, spin-polarised): 24 s on 4 vCPUs (AMD EPYC).", "r²SCAN single point (96 atoms, 192 k-points, spin-polarised): 11 min on 32 vCPUs (AMD EPYC).", "Together these used 11 vCPU-hours.", "Its runs, timed or not, include those on the perfect crystal."]}}